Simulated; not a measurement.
{"formula": "Mg2P2O7", "space_group": "C2/m", "property": "point defect", "of": {"defect": "O vacancy", "site": ["O", "2c", 0, 0, 0.5]}, "method": {"name": "DD-RSH-CAM supercell at one k-point, with the atoms held where r²SCAN left them after a search in PBEsol, and corrected for its size", "program": "VASP 6.6.1, with our DFT code for the band gap and the permittivities, and pydefect 0.10.1 for the correction", "known_error": "Seven anion vacancies' levels were 0.2 eV from measured ones on average."}, "notes": ["Charges from +2 to 0 were calculated, in a supercell of 88 atoms whose images lie 9.8 Å apart. There, at one mean-value k-point, away from Γ, VASP relaxed nine defect structures with PBEsol, and then, with r²SCAN, the best at each charge that the defect held. A relaxation stops, often at its first step in the second functional, once it is predicted to gain under 4 meV more in the first or 8 meV in the second, and that gain is counted. One that runs out of steps may have up to 50 meV left. The size correction (after Kumagai and Oba) uses a static permittivity of 6.1 to 11.6 by axis. Of three sites it is on the one that is lowest at a charge of +2, by 0.46 and 2.27 eV in PBEsol. Its other charges were started only there, and on another site its levels may differ.", "In our tests on nine oxides of Zn, Cd or main-group metals, DD-RSH-CAM's gap was always wider than the measured one, by 0.7 eV on average. So this gap may be too wide, and levels may lie nearer one edge or both than is given.", "The remaining notes are on the crystal's structure and ground state.", "The gap in r²SCAN is typically 20 to 30% too narrow, by our tests."], "caution": "Some of these results are doubtful; see the notes after them.", "values": {"host_band_gap_eV": 10.12, "stable_charges": [2, 0], "further_charges_may_be_stable": true, "transition_levels": [{"charges": "+2/0", "above_valence_band_eV": 4.87, "below_conduction_band_eV": 5.25}]}, "structure": {"cell": {"a": 6.462, "b": 8.288, "c": 4.507, "beta": 103.66}, "sites": [["Mg", "4g", 0, 0.3121, 0], ["P", "4i", 0.2198, 0, 0.4065], ["O", "2c", 0, 0, 0.5], ["O", "4i", 0.3811, 0, 0.7131], ["O", "8j", 0.2264, 0.1524, 0.2203]], "relaxed_in": "r²SCAN", "starting_structure": "a calculated one from the Materials Project"}, "ground_state": {"method": "r²SCAN", "program": "our DFT code", "energy_above_hull_meV_per_atom": 0, "magnetic_order": "none"}, "notes_on_the_results": {"notes": ["VASP then ran DD-RSH-CAM on three of the defect's structures and on the perfect cell, with the atoms held. Those are the states that were stable in r²SCAN or might become so, and the hybrid hasn't tested any other charge. The valence-band top is the perfect cell's highest level, moved by r²SCAN's step from its k-point to the true top, and the gap of 10.1 eV is DD-RSH-CAM's by our DFT code. DD-RSH-CAM's share of exact exchange falls from 100% at short range to 38% at long range, which is the inverse of the crystal's electronic permittivity, and is half way between at 0.3 Å.", "As the Fermi level rises through the gap, the defect's charge goes from +2 to 0. (+2/0) lies 4.87 eV above the valence-band top and 5.25 eV below the conduction-band bottom. It takes more than one electron at once (negative U), and there the charge +1 lies 1.67 eV higher. No negative state was found to be stable in the gap.", "Counting from the valence-band top, the study from r²SCAN's energies, in HSE06's gap of 7.5 eV, has (+2/0) at 2.75 eV. That puts (+2/0) 4.74 eV below HSE06's conduction-band bottom.", "At a charge of +2, its 2 nearest P (at first 1.57 Å away) move about 0.8 Å outwards. At a charge of 0, its 2 nearest P (at first 1.57 Å away) move about 0.4 Å inwards.", "At a charge of +2, DD-RSH-CAM leaves a force of 0.8 eV/Å, net of any in the perfect cell, on an atom, so that state might gain up to some tenths of an eV by relaxing.", "No run was made at a negative charge, since the search stops where PBEsol shows no level of the defect's own for more electrons, so such a state isn't ruled out.", "Another form of this crystal is 4 meV per atom lower, so this one may be unstable to a distortion that this supercell can't hold."]}, "run_times": {"this_property": ["Our DFT code, r²SCAN DFPT permittivity and Born charges with their ground state (11 atoms, 80 k-points, further k-points of its own for the field's response): 8 s on 16 vCPUs (AMD EPYC).", "Our DFT code, RPA@r²SCAN dielectric matrix at one q-point with its ground state (11 atoms, 5 k-points, 1,053 empty bands, 150 eV screening cutoff): 9 s on 16 vCPUs (AMD EPYC).", "Our DFT code, DD-RSH-CAM single point (11 atoms, 48 k-points): 20 s on 16 vCPUs (AMD EPYC).", "Our DFT code, DD-RSH-CAM's screened stand-in single point with band energies (11 atoms, 48 k-points, bands at 2 k-points): 31 s on 16 vCPUs (AMD EPYC).", "Our DFT code, r²SCAN single point (11 atoms, 80 k-points): 5 s on 4 vCPUs (AMD EPYC).", "Our DFT code, HSE06 single point with band energies (11 atoms, 48 k-points, bands at 2 k-points): 16 s on 16 vCPUs (AMD EPYC).", "Our DFT code, r²SCAN single point with band energies (11 atoms, 192 k-points, bands at 4 k-points): 6 s on 4 vCPUs (AMD EPYC).", "Our DFT code, r²SCAN DFPT Γ-point phonons, permittivity and Born charges with their ground state (11 atoms, 80 k-points, further k-points of its own for the field's response): 13 s on 16 vCPUs (AMD EPYC).", "pydefect, finite-size charge corrections, 10 runs: 2 to 3 s each on 4 vCPUs (AMD EPYC), summing to 27 s.", "Its runs, timed or not, include those on the perfect crystal, and the semilocal search for the defect's structures."]}}